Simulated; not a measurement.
{"formula": "TlCr3O8", "space_group": "P-3", "property": "effective masses", "method": {"name": "r²SCAN+U without spin–orbit coupling or phonons, as the bare bands' conductivity masses, averaged over each edge's carriers at 300 K", "program": "The DFT code and BoltzTraP2 26.3.1"}, "notes": ["A carrier's mass is the harmonic mean over directions.", "The distance to the next band is the least at one k-point, among the states within 0.1 eV of the edge.", "A density-of-states mass is that of one band with both spins which would hold as many carriers.", "The moments are held in their order, which a real crystal may have lost at 300 K. Another order, even of nearly the same energy, can halve or double a heavy mass.", "These masses can depend strongly on the U, and with the same U two codes differed by a quarter in one of our tests. Real carriers in such a crystal may hop as small polarons, which are left out.", "Coordinates of k are in the reciprocal axes of the conventional cell.", "The remaining notes are on the crystal's structure and ground state.", "In our tests on oxides, the gap in r²SCAN with a U missed measured ones by 0.5 eV on average, and was about as often too wide as too narrow.", "r²SCAN+U can choose the wrong magnetic order, or give one to a crystal that really has none."], "caution": "Some of these results are doubtful; see the notes after them.", "structure": {"cell": {"a": 5.19, "c": 7.604}, "sites": [["Tl", "1a", 0, 0, 0], ["Cr", "1b", 0, 0, 0.5], ["Cr", "2d", "1/3", "2/3", 0.2801], ["O", "2d", "1/3", "2/3", 0.069], ["O", "6g", 0.0758, 0.3324, 0.3475]], "relaxed_in": "r²SCAN+U (U = 1 eV on Cr)", "starting_structure": "a calculated one from the Alexandria database"}, "values": {"electron_mass_mₑ": 2.8, "electron_masses_by_direction_mₑ": {"in the ab plane": 2.2, "along c": 6.2}, "electron_density_of_states_mass_mₑ": 5.9, "effective_density_of_conduction_states_at_300_K_per_cm3": 3.6e+20, "conduction_bottom_at": "near k = (0.36, −0.12, 0.2)", "distance_to_the_next_conduction_band_of_its_spin_eV": 0.0, "distance_to_the_conduction_bottom_of_the_other_spin_eV": 0.03, "hole_mass_mₑ": 3.8, "hole_masses_by_direction_mₑ": {"in the ab plane": 2.6, "along c": 35}, "hole_density_of_states_mass_mₑ": 5.7, "effective_density_of_valence_states_at_300_K_per_cm3": 3.5e+20, "valence_top_at": "M", "distance_to_the_next_valence_band_of_its_spin_eV": 0.03, "distance_to_the_valence_top_of_the_other_spin_eV": 0.82}, "ground_state": {"method": "r²SCAN+U", "program": "dft", "energy_above_hull_meV_per_atom": 7, "magnetic_order": "ferromagnetic", "kind_of_order_is_decided_in_this_method": false}, "notes_on_the_results": {"notes": ["HSE06 puts the conduction bottom at Γ, so the electrons' masses may differ from these.", "The remaining notes are on the crystal's structure and ground state.", "The crystal lies 7 meV per atom above another structure of this formula, one from the Materials Project in space group C2/m.", "The magnetic order is undecided, since the lowest states are too close to rank with confidence."], "on_the_method": {"known_error": "We have no test on magnets or on bands as narrow as its holes', whose masses depend strongly on the functional and the U, and whose real carriers often hop as small polarons."}}, "run_times": {"this_property": ["r²SCAN+U single point with band energies, 6 runs (12 atoms, 294 k-points, spin-polarised): from 11 s (bands at 18 k-points) to 53 s (bands at 320 k-points) on 16 vCPUs (Intel Xeon), summing to 2.8 min.", "BoltzTraP2, band interpolation and Boltzmann transport (12 atoms, 10 bands, 342 irreducible k-points): 15 s on 4 vCPUs (AMD EPYC).", "Together these used 45 vCPU-minutes."]}}